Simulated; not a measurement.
{"formula": "InAl7N8", "space_group": "Cm", "property": "core-level shift in X-ray photoemission", "of": {"line": "N 1s", "reference": "TiN, in space group 225"}, "method": {"name": "r²SCAN without spin–orbit coupling, with a core electron taken out of one atom in a supercell of 64 atoms, and the valence electrons relaxed (ΔSCF). Our own script subtracts the reference crystal's result", "program": "VASP 6.6.1, with our DFT code and pydefect 0.10.1 for a charged supercell's images", "known_error": "In our tests on 31 lines of mostly covalent crystals with a gap and no oxygen or halogen, it missed the measured shifts by 0.3 eV on average, usually too high, and by about 0.9 in diamond, AlN and ZnS, while in ionic oxides most shifts were about 1 eV too high."}, "notes": ["The hole leaves the supercell charged. The screening part includes a correction of +0.52 eV for its periodic images, with the electrons' permittivity of 4.4 to 4.6 that our DFT code gives in r²SCAN.", "Counted from the valence band's top, as the known error's measurements of such crystals are too, a shift tells as much of that top as of the atom's charge. Counted from the Fermi level, as most spectra are, the line would lie higher by up to that top's real distance from the conduction band. The top is r²SCAN's, whose error differs between kinds of state, so a small shift between two crystals with unlike tops may be the functional's.", "The sites of N are numbered as the structure lists them, and a value without a site is the mean over its atoms.", "A positive shift is a higher binding energy than the reference's. The initial-state part is from the level's depth in the ground state, and the screening part is positive where the hole is screened less well than in the reference. Satellites, vibrations and surfaces are left out.", "The level's depth is from the crystal's own cell, and the screening part from two runs of the supercell with the same settings, with the hole and without. There the hole's atom is a species of its own, and the others may have softer PAW files.", "The reference was calculated at its measured structure.", "The remaining notes are on the crystal's structure and ground state.", "The gap in r²SCAN is typically 20 to 30% too narrow, by our tests."], "structure": {"cell": {"a": 10.17, "b": 6.314, "c": 7.463, "beta": 132.77}, "sites": [["In", "2a", 0, 0, 0], ["Al", "2a", 0.0872, 0, 0.6678], ["Al", "2a", 0.5007, 0, 0.0077], ["Al", "2a", 0.5767, 0, 0.6676], ["Al", "4b", 0.2497, 0.2528, 0.5039], ["Al", "4b", 0.3372, 0.2498, 0.1753], ["N", "2a", 0.2086, 0, 0.0022], ["N", "2a", 0.277, 0, 0.6696], ["N", "2a", 0.6919, 0, 0.0059], ["N", "2a", 0.7505, 0, 0.6437], ["N", "4b", 0.0273, 0.2674, 0.1858], ["N", "4b", 0.4389, 0.2528, 0.5055]], "relaxed_in": "r²SCAN", "starting_structure": "an ordered model of a disordered alloy, made by putting other elements into a structure from the Materials Project or the Crystallography Open Database and relaxing it with the learned potential PET-OMat"}, "values": {"binding_energy_from_the_valence_band_top_eV": 394.92, "binding_energy_shift_eV": -2.25, "initial_state_part_eV": -3.65, "screening_part_eV": 1.39, "binding_energy_from_the_valence_band_top_by_site_eV": {"N1": 394.88, "N2": 395.07, "N3": 395.1, "N4": 394.76, "N5": 394.73, "N6": 395.04}, "binding_energy_shift_by_site_eV": {"N1": -2.29, "N2": -2.1, "N3": -2.07, "N4": -2.41, "N5": -2.44, "N6": -2.13}, "initial_state_part_by_site_eV": {"N1": -3.59, "N2": -3.55, "N3": -3.49, "N4": -3.74, "N5": -3.79, "N6": -3.61}, "screening_part_by_site_eV": {"N1": 1.3, "N2": 1.45, "N3": 1.42, "N4": 1.33, "N5": 1.35, "N6": 1.48}, "counted_from": "the valence band's top", "reference_counted_from": "the Fermi level"}, "ground_state": {"method": "r²SCAN", "program": "our DFT code", "energy_above_hull_meV_per_atom": 46, "magnetic_order": "none"}, "run_times": {"this_property": ["Our DFT code, r²SCAN DFPT permittivity and Born charges with their ground state (16 atoms, 63 k-points, further k-points of its own for the field's response): 12 s on 16 vCPUs (AMD EPYC).", "pydefect, image-charge correction: 2 s on 4 vCPUs (AMD EPYC).", "Its runs, timed or not, include those on its reference."]}}